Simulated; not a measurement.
{"formula": "Ag9Zn2Sn", "space_group": "P4/mmm", "property": "electric field gradients and quadrupole couplings", "method": {"name": "r²SCAN", "program": "dft", "known_error": "In our tests on 74 crystals, 83 quadrupole couplings of various elements lay typically 10% from the measured ones, and within 25% four times in five, though small ones can be far off."}, "notes": ["The gradients are for atoms at rest. Vzz is the tensor's principal value of largest size. A coupling is the size of eQVzz/h, for the isotope's tabulated quadrupole moment Q (Stone, IAEA, INDC(NDS)-0833, 2021). A site's number counts its element's sites in the structure's order.", "Spin–orbit coupling is left out, which can move the gradients at and beside Sn. In our tests it moved some heavy elements' by next to nothing, and Bi's in Bi₂Se₃ by over half.", "The remaining notes are on the crystal's structure and ground state.", "r²SCAN puts grey tin, the reference for Sn, about 0.1 eV per atom too far below white tin, the metal (against the real difference in Mehl et al., arXiv:2010.07168). So a metal's formation energy can be about 0.1 eV too high for each Sn atom, as our fit to measured intermetallics also finds, with a wide scatter. That changes its energy above the hull only where elemental Sn is a competing phase."], "caution": "Some of these results are doubtful; see the notes after them.", "structure": {"cell": {"a": 4.161, "c": 11.964}, "sites": [["Ag", "1a", 0, 0, 0], ["Ag", "2e", 0, 0.5, 0.5], ["Ag", "2g", 0, 0, 0.3397], ["Ag", "4i", 0, 0.5, 0.1786], ["Zn", "2h", 0.5, 0.5, 0.3393], ["Sn", "1c", 0.5, 0.5, 0]], "relaxed_in": "r²SCAN", "starting_structure": "a calculated one from the Alexandria database"}, "values": {"sites": {"Ag1": {"Vzz_1e21_V_per_m2": -1.45, "asymmetry": 0.0}, "Ag2": {"Vzz_1e21_V_per_m2": -4.06, "asymmetry": 0.14}, "Ag3": {"Vzz_1e21_V_per_m2": -2.78, "asymmetry": 0.0}, "Ag4": {"Vzz_1e21_V_per_m2": -3.0, "asymmetry": 0.15}, "Zn": {"Vzz_1e21_V_per_m2": 0.72, "asymmetry": 0.0, "Vzz_axis": "along c", "isotope": "67Zn", "quadrupole_coupling_size_MHz": 2.13, "highest_NQR_line_MHz": 0.638}, "Sn": {"Vzz_1e21_V_per_m2": 1.19, "asymmetry": 0.0}}}, "ground_state": {"method": "r²SCAN", "program": "dft", "energy_above_hull_meV_per_atom": 30, "magnetic_order": "none"}, "notes_on_the_results": {"notes": ["At Zn, a coarser mesh of k-points changes the gradient by 13%.", "At Ag1, Ag2, Ag3, Ag4 and Sn, a coarser mesh of k-points may change the gradient by up to a quarter, or by 0.04 × 10²¹ V/m² where it is small."]}, "run_times": {"this_property": ["r²SCAN single point with electric field gradients (12 atoms, 968 k-points): 29 s on 16 vCPUs (Intel Xeon).", "r²SCAN single point with electric field gradients (12 atoms, 432 k-points): 45 s on 4 vCPUs (Intel Xeon).", "Together these used 11 vCPU-minutes."]}}